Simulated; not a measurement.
{"formula": "MgMnCr4Se8", "space_group": "F-43m", "property": "lattice thermal conductivity", "of": {"temperature_K": 600}, "method": {"name": "the phonons' Boltzmann equation with three-phonon, four-phonon and isotope scattering but none by spins, and wave-like tunnelling between branches, on forces from r²SCAN", "program": "The DFT code, phono3py 4.13 and FourPhonon 1.3, with our own scripts for the force constants", "known_error": "In our test of r²SCAN near 300 K on 44 crystals that are bonded in three dimensions, it lay typically 13% above single crystals' measured values and 50% above polycrystals', and one in ten was off by a factor of 2. None of those was a metal or a magnet, or held hydrogen."}, "notes": ["The crystal is taken as perfectly ordered, and any mixing of its elements on one kind of site, as in a solid solution, would usually lower the conductivity, and greatly if their masses differ widely.", "The conductivity is a mean over directions, for the perfect lattice as it is at 0 K, whether or not that survives to this temperature.", "The force constants were fitted to the forces in 56 randomly displaced supercells, with Born charges found by perturbation theory with PBEsol+U, on the crystal as relaxed in that, with a U of 2.8 eV on Cr and 3.9 eV on Mn.", "The forces are those of the ferromagnetic state that was calculated, at 0 K. Heat that the spins carry is left out, and so is their scattering of phonons. That scattering would lower the lattice's part, above all where the spins are disordered. In our test at 300 K, MnF₂, MnO and MnTe, and NiO and Fe₂O₃ with a U, came out at 0.7 to 1.4 times their measured conductivities, but Cr₂O₃ at 3.4 times.", "The strongest bonds set the cubic forces' share, which says little of a loosely held atom.", "The carriers' medians are weighted by the heat that each mode carries, and that of the free path needn't be the product of the other two. These medians follow whichever modes still carry the heat, so more scattering can raise them.", "Branches are counted from the lowest at each wavevector.", "The phonons' mesh has 729 wavevectors, and a listed mode's share of the heat is that of all its equivalent wavevectors together. The modes nearest Γ also stand for the longer waves that the mesh misses, so their shares, and those of the lowest frequencies, depend on the mesh.", "Tunnelling between branches is in the conductivity, and is left out of the shares of the heat and of the medians.", "An element's sites are numbered in the order in which the structure lists them.", "The heat capacity and the diffusivity too are the vibrations' alone.", "Wavevectors q are in the reciprocal axes of the conventional cell.", "The remaining notes are on the crystal's structure and ground state.", "r²SCAN can choose the wrong magnetic order, or give one to a crystal that really has none."], "caution": "The crystal's structure or ground state is in some doubt; see the notes after the results.", "values": {"conductivity_W_per_m_K": 5.3, "isotopically_pure_conductivity_W_per_m_K": 5.4, "conductivity_in_100_nm_grains_W_per_m_K": 3.2, "frequency_below_which_heat_is_carried_in_100_nm_grains_cm-1": {"50%": 55, "90%": 117}, "percent_of_heat_by_the_lowest_three_branches_in_100_nm_grains": 73, "lattice_thermal_diffusivity_mm2_per_s": 2.9, "isochoric_heat_capacity_MJ_per_m3_K": 1.87, "heat_carriers": {"median_free_path_nm": 52, "median_speed_km_per_s": 2.4, "median_lifetime_ps": 21, "percent_of_heat_capacity_that_carries_half_the_heat": 1.0}, "frequency_below_which_heat_is_carried_cm-1": {"50%": 48, "90%": 99}, "percent_of_heat_by_frequency_cm-1": {"0 to 20": 12, "20 to 40": 27, "40 to 60": 32, "60 to 80": 12, "80 to 100": 7, "100 to 120": 4, "120 to 140": 2, "over 140": 3}, "percent_of_heat_by_branch": {"1": 23, "2": 34, "3": 26, "4": 1, "5": 3, "6": 4, "7 to 42": 9}, "modes_that_carry_the_most_heat": [{"branch": 3, "at": "q = (1/9, 1/9, 1/9)", "equivalent_wavevectors": 8, "frequency_cm-1": 30, "speed_km_per_s": 4.9, "lifetime_ps": 59, "percent_of_heat": 7.3}, {"branch": 3, "at": "q = (1/3, 1/9, 1/9)", "equivalent_wavevectors": 24, "frequency_cm-1": 53, "speed_km_per_s": 4.3, "lifetime_ps": 22, "percent_of_heat": 4.4}, {"branch": 3, "at": "q = (2/9, 2/9, 0)", "equivalent_wavevectors": 12, "frequency_cm-1": 46, "speed_km_per_s": 4.4, "lifetime_ps": 30, "percent_of_heat": 3.5}, {"branch": 2, "at": "q = (1/3, 1/9, 1/9)", "equivalent_wavevectors": 24, "frequency_cm-1": 29, "speed_km_per_s": 2.4, "lifetime_ps": 52, "percent_of_heat": 3.4}, {"branch": 1, "at": "q = (1/9, 1/9, 1/9)", "equivalent_wavevectors": 8, "frequency_cm-1": 13, "speed_km_per_s": 2.2, "lifetime_ps": 120, "percent_of_heat": 3.1}, {"branch": 2, "at": "q = (1/9, 1/9, 1/9)", "equivalent_wavevectors": 8, "frequency_cm-1": 13, "speed_km_per_s": 2.2, "lifetime_ps": 120, "percent_of_heat": 3.1}, {"branch": 2, "at": "q = (2/9, 2/9, 0)", "equivalent_wavevectors": 12, "frequency_cm-1": 27, "speed_km_per_s": 2.7, "lifetime_ps": 70, "percent_of_heat": 3.1}, {"branch": 1, "at": "q = (1/3, 1/9, 1/9)", "equivalent_wavevectors": 24, "frequency_cm-1": 28, "speed_km_per_s": 2.6, "lifetime_ps": 34, "percent_of_heat": 2.6}], "heat_capacity_weighted_anharmonic_linewidth_percent_of_frequency": 2.0, "that_linewidth_without_four_phonon_scattering_percent": 0.9, "cubic_forces_at_classical_thermal_displacements_percent_of_harmonic": 24, "four_phonon_percent_of_heat_carrying_phonons_scattering": 9, "tunnelling_percent_of_conductivity": 4}, "structure": {"cell": {"a": 10.688}, "sites": [["Mg", "4a", 0, 0, 0], ["Mn", "4c", 0.25, 0.25, 0.25], ["Cr", "16e", 0.6253, 0.6253, 0.6253], ["Se", "16e", 0.3859, 0.3859, 0.3859], ["Se", "16e", 0.8628, 0.8628, 0.8628]], "relaxed_in": "r²SCAN", "starting_structure": "a guess, made by putting other elements into another crystal's structure, and relaxing or resizing it with learned potentials"}, "ground_state": {"method": "r²SCAN", "program": "dft", "energy_above_hull_meV_per_atom": 0, "magnetic_order": "ferromagnetic"}, "notes_on_the_results": {"notes": ["The conductivity would be 10% higher without four-phonon scattering, and 1% lower in the relaxation-time approximation.", "Our own correction for the longest sound waves, which phono3py's mesh samples poorly, gives 11% of the conductivity.", "The grains' walls are taken to scatter every phonon. The conductivity in grains includes 0.21 W/(m K) of tunnelling, which was calculated again with the walls' scattering added to the modes' widths.", "Tunnelling isn't calculated again for the mean values without four-phonon scattering and with one isotope of each element, but is held at 0.22 W/(m K).", "By the fitted force constants, the lowest optical mode at Γ is 91 cm⁻¹, with 75% of its kinetic energy on Se (40% on Se2 and 35% on Se1) and 25% on Cr; and the lowest mode of the waves that double the cell, at L, is 48 cm⁻¹, moving the atoms mostly across the wavevector, with 72% of its kinetic energy on Se (36% on Se1 and 36% on Se2) and 23% on Cr. A mode can be low because its atoms are heavy, so these shares needn't show which atom is held most loosely.", "A separate calculation of its harmonic spectrum, by frozen waves, found no imaginary mode at its own wavevectors.", "The remaining notes are on the crystal's structure and ground state.", "The gap depends on the magnetic order: on the k-points of the final runs in r²SCAN, an order with opposed spins at +14.4 meV per Mn or Cr atom has a gap about 0.4 eV wider than the given order's.", "Without a U, the gap in r²SCAN of a compound with moments on an open d shell can be several times too narrow."]}, "run_times": {"this_property": ["Drawing of randomly displaced supercells: 1 s on 4 vCPUs (Intel Xeon).", "r²SCAN single point, 60 runs (spin-polarised): from 25 s (42 atoms, 9 k-points) to 1.7 min (70 atoms, 12 k-points) on 16 vCPUs, summing to 50 min.", "PBEsol+U single point, 9 runs (14 atoms, spin-polarised): from 7 s (16 k-points, light settings) to 20 s (128 k-points) on 4 vCPUs (AMD EPYC), summing to 2.0 min.", "PBEsol+U relaxation (14 atoms, 4×4×4 k-mesh, spin-polarised, 5 steps): 26 s on 4 vCPUs (AMD EPYC).", "PBEsol+U search for the lowest filling of the orbitals (14 atoms, 2×2×2 k-mesh, spin-polarised, light settings): 12 s on 4 vCPUs (AMD EPYC).", "PBEsol+U single point with band energies, 3 runs (14 atoms, 5×5×5 k-mesh, spin-polarised): from 26 s (bands at 6 k-points) to 45 s (bands at 33 k-points) on 4 vCPUs (AMD EPYC), summing to 1.7 min.", "PBEsol+U DFPT permittivity and Born charges with their ground state (14 atoms, 4×4×4 k-mesh, further k-points of its own for the field's response, spin-polarised): 42 s on 16 vCPUs (AMD EPYC).", "phono3py and FourPhonon, phonon Boltzmann transport with three-phonon scattering and randomly sampled four-phonon processes, after a fit of force constants to given forces (14 atoms, 729 three-phonon q-points): 99 s on 16 vCPUs (AMD EPYC).", "Together these used 14 vCPU-hours."]}}